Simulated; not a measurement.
{"material": "amorphous SiO₂/largely crystalline HfO₂ with an oxide layer of 50% Dy and 50% Lu", "family": "dipole layers between amorphous silica and largely crystalline hafnia", "design": {"dopant": "Lu", "codopant": "Dy", "share": 50}, "added_cations_1e14_per_cm2": {"Dy": 3.63, "Lu": 3.63}, "method": "Learned potentials made this structure. NEP89 quenched the two films, and PET-MAD relaxed them, and then, with every mass set to 25 u, melted the middle of the stack at 5000 K, held it at 3200 K for 4.5 ps, cooled it to 1400 K in 9 ps and then to 100 K, and relaxed it. r²SCAN in our DFT code at 500 eV (PAW, Γ point, dipole correction) then relaxed it for up to 12 steps, towards 0.12 eV/Å. Atoms tagged 0 stayed where the potentials put them, and those tagged 2 moved as one body. The undoped stacks' and crystalline oxides' values were calculated beforehand in our DFT code, with the same PAW files. A threshold shift is the vacuum step of a blank, which is the same stack with a layer of HfO₂, less this stack's. The learned potential is poor for open 4f shells, so it melted Y in place of Dy, and only the DFT relaxation tells the two apart. There Dy is trivalent, with its 4f electrons held in the core, so their levels are left out of the gap.", "check_against_measurements": "This method missed its check: for six elements, differences between mean shifts were 0.32 V off, where 0.25 was allowed and predicting no change gives 0.44. That supports a large change's direction, and not its size. The other quantities are unchecked. Measured with Dy alone, in other stacks: about −0.25 V from a 1 nm cap, of which an unknown share reached the interface (Van Elshocht et al., Journal of Vacuum Science and Technology B 27, 209, 2009). No measured shift was compared for Lu.", "limits": "There is no silicon channel, gate metal or fixed charge, and the layer was put at the interface by hand. The potentials have no explicit long-range electrostatics. PET-MAD's energies favour large dipoles more than r²SCAN's do, so it probably exaggerates differences between layers. The slab's free faces can set its gap. The melt's height is fixed by an assumed volume for each oxide, which the added thickness mostly repeats.", "note": "This is one small glass. Its step scatters from glass to glass by 0.6 to 1.2 V, depending on the layer, so only the mean of many is a prediction. A state's shares are as our DFT code divides it among the atoms, and another division would give other shares.", "caution": "Some of these results are doubtful; see the notes after them.", "zero_of_the_shifts": "The blank only adds HfO₂ to HfO₂, which should shift nothing, yet its vacuum step lies 0.26 ± 0.05 V from that of the stack with no layer, for an unknown cause. So the zero of these shifts is unsure by about that much, and those from the blank were mostly more negative than the measured ones.", "threshold_shift_of_all_cells_V": {"mean": -0.386, "standard_error": 0.072, "cells": 128, "mean_from_the_stack_with_no_layer": -0.121}, "r2SCAN": {"vacuum_step_hafnia_less_silica_eV": -1.619, "slab_gap_eV": 3.983, "highest_filled_state_shares": {"O": 0.94, "Si": 0.03, "Hf": 0.0, "Dy": 0.02, "Lu": 0.01}, "lowest_empty_state_shares": {"O": 0.4, "Si": 0.0, "Hf": 0.59, "Dy": 0.0, "Lu": 0.0}, "threshold_shift_V": 0.0, "largest_force_left_eV_per_angstrom": 0.107, "dopants": {"Dy": {"effective_coordination_number": 4.98, "oxygen_bond_angstrom": 2.272, "share_of_its_oxygens_on_Si": 0.5, "share_of_its_oxygens_on_Hf": 0.56}, "Lu": {"effective_coordination_number": 5.55, "oxygen_bond_angstrom": 2.217, "share_of_its_oxygens_on_Si": 0.56, "share_of_its_oxygens_on_Hf": 0.5}}, "Si_O_Si_bridges": 41, "oxygens_on_one_Si": 14, "O_O_bonds": 0}, "structure_from_the_learned_potentials": {"cell_angstrom": [10.5, 10.5, 29.0], "elements": "O O O O O O Si Si O Si Si O Si Si O O O Si O O O O O Si O Si O O O O O O Si O O Si Si Si O Si O O O O Si O O O Si O O Si Si Si O Si O O O Si O Si O O O Si O O O Si O O O Hf O Hf O O Hf O O O O O Hf Hf O O O O O O Hf O Hf O O O O Hf O O O O O O Hf Hf Hf Hf O O Hf O O O Hf Hf O O O Hf O O O Hf Hf Hf O Hf O O O Hf Hf O O Hf O O O O O Hf O O O O Dy O Dy O O Lu Lu Dy O O O O Dy Lu O Lu", "tags": "01001011010111000000111110000110010111011001010100001110001000111111111121122112221212221211211211112221111212112222212221212222212112111211211111111111111111111111", "positions_angstrom": [[6.141, 8.973, 7.378], [3.665, 6.905, 14.071], [9.391, 1.949, 9.138], [10.166, 5.298, 6.332], [0.913, 7.628, 9.842], [6.963, 2.756, 8.491], [8.369, 3.2, 9.226], [9.269, 3.663, 13.505], [1.742, 6.793, 5.56], [4.34, 8.744, 10.574], [8.683, 5.002, 6.938], [8.864, 0.452, 11.245], [8.306, 5.254, 11.294], [1.806, 2.934, 12.864], [5.403, 3.307, 6.533], [3.148, 7.397, 7.737], [1.824, 9.548, 8.061], [3.17, 6.574, 6.332], [3.683, 3.306, 8.511], [4.172, 9.455, 9.128], [5.493, 9.716, 11.198], [6.58, 1.185, 12.359], [5.817, 5.947, 15.293], [3.774, 3.142, 10.256], [4.781, 7.182, 10.369], [0.199, 6.823, 6.082], [8.494, 9.266, 6.654], [4.538, 7.1, 5.604], [6.724, 8.22, 5.083], [4.607, 1.785, 10.651], [2.763, 3.616, 14.001], [7.877, 6.436, 6.717], [0.592, 8.653, 8.648], [9.556, 6.271, 11.115], [10.077, 9.801, 9.132], [9.026, 0.409, 9.626], [0.325, 7.335, 11.328], [7.625, 9.042, 14.821], [7.638, 0.006, 8.892], [4.384, 6.652, 15.549], [3.511, 5.418, 16.237], [3.407, 5.007, 6.584], [8.854, 4.558, 8.512], [1.574, 6.664, 12.192], [5.357, 8.448, 6.021], [4.318, 7.973, 16.528], [4.016, 9.436, 6.363], [2.436, 3.041, 11.295], [8.147, 7.855, 5.872], [7.968, 3.675, 6.253], [6.979, 1.038, 6.545], [7.304, 10.127, 7.366], [5.129, 0.693, 11.784], [5.404, 5.734, 10.028], [8.356, 10.198, 13.848], [4.506, 4.257, 7.5], [0.11, 7.644, 7.484], [5.345, 5.358, 8.413], [6.216, 8.713, 14.167], [3.329, 9.028, 7.812], [9.567, 7.525, 5.104], [6.842, 2.643, 6.881], [8.375, 3.692, 10.761], [0.328, 3.751, 13.03], [3.009, 8.935, 11.424], [8.114, 0.787, 12.642], [4.576, 4.498, 10.716], [8.95, 3.879, 15.077], [6.922, 5.81, 10.657], [2.098, 7.111, 13.67], [10.474, 8.736, 12.005], [1.403, 1.422, 13.394], [10.345, 3.639, 23.915], [3.284, 9.234, 17.823], [1.167, 6.255, 14.671], [10.343, 10.329, 22.39], [5.094, 9.211, 22.102], [5.094, 10.214, 18.27], [5.037, 6.644, 19.856], [5.093, 6.489, 21.903], [5.094, 3.959, 22.093], [6.841, 3.64, 23.913], [3.166, 2.642, 19.768], [8.593, 9.214, 22.097], [5.085, 1.262, 19.763], [6.843, 5.078, 22.383], [10.346, 6.445, 23.855], [10.341, 1.196, 23.867], [6.865, 5.389, 20.304], [1.592, 9.209, 22.098], [5.178, 2.681, 18.301], [3.303, 5.375, 20.253], [1.592, 7.737, 23.487], [3.371, 0.127, 20.29], [3.492, 4.038, 18.369], [8.594, 3.964, 22.101], [3.028, 2.971, 16.689], [1.415, 8.016, 17.832], [5.12, 5.303, 18.382], [7.07, 9.498, 18.305], [5.101, 1.238, 21.906], [8.593, 6.492, 21.9], [3.34, 8.885, 23.917], [8.465, 2.89, 18.159], [3.428, 7.799, 19.41], [10.343, 0.108, 20.254], [6.75, 3.995, 18.671], [1.593, 2.49, 23.492], [8.595, 6.783, 19.713], [5.093, 7.738, 23.49], [10.216, 5.372, 20.041], [10.496, 9.871, 16.43], [10.345, 5.076, 22.384], [3.344, 6.442, 23.859], [1.598, 6.486, 21.901], [10.342, 8.886, 23.914], [3.343, 10.323, 22.389], [10.378, 9.436, 18.486], [6.842, 6.446, 23.858], [6.844, 8.887, 23.916], [8.594, 1.244, 21.906], [1.631, 1.392, 19.893], [1.595, 3.957, 22.097], [8.244, 5.465, 18.174], [3.344, 3.637, 23.914], [3.344, 5.075, 22.384], [8.592, 7.742, 23.485], [5.095, 2.492, 23.488], [3.346, 1.195, 23.858], [8.677, 1.598, 19.821], [1.589, 1.237, 21.909], [6.632, 7.844, 19.457], [6.87, 0.058, 20.149], [6.844, 10.329, 22.391], [10.111, 4.232, 18.182], [8.664, 0.296, 18.285], [6.75, 3.878, 16.539], [8.594, 2.491, 23.492], [8.324, 4.87, 12.897], [5.9, 1.742, 15.209], [6.848, 1.197, 23.866], [1.658, 0.198, 18.268], [0.355, 2.901, 16.772], [1.59, 6.643, 19.609], [8.744, 2.12, 13.356], [3.158, 10.35, 16.15], [4.094, 0.547, 13.018], [6.879, 2.571, 20.14], [7.861, 2.05, 16.013], [10.204, 5.687, 16.677], [1.396, 1.065, 16.069], [7.185, 9.878, 16.227], [1.644, 4.998, 18.279], [7.932, 5.649, 15.891], [1.546, 4.517, 15.784], [4.774, 3.598, 15.347], [0.014, 2.638, 19.66], [10.444, 7.866, 19.929], [8.576, 7.752, 15.173], [1.682, 8.626, 14.186], [4.947, 10.285, 14.907], [0.168, 7.764, 15.834], [8.728, 8.206, 18.143], [1.631, 9.939, 12.541]]}, "structure_after_r2SCAN": {"cell_angstrom": [10.5, 10.5, 29.0], "elements": "O O O O O O Si Si O Si Si O Si Si O O O Si O O O O O Si O Si O O O O O O Si O O Si Si Si O Si O O O O Si O O O Si O O Si Si Si O Si O O O Si O Si O O O Si O O O Si O O O Hf O Hf O O Hf O O O O O Hf Hf O O O O O O Hf O Hf O O O O Hf O O O O O O Hf Hf Hf Hf O O Hf O O O Hf Hf O O O Hf O O O Hf Hf Hf O Hf O O O Hf Hf O O Hf O O O O O Hf O O O O Dy O Dy O O Lu Lu Dy O O O O Dy Lu O Lu", "tags": "01001011010111000000111110000110010111011001010100001110001000111111111121122112221212221211211211112221111212112222212221212222212112111211211111111111111111111111", "positions_angstrom": [[6.141, 8.973, 7.378], [3.764, 6.987, 13.849], [9.391, 1.949, 9.138], [10.166, 5.298, 6.332], [0.938, 7.613, 9.799], [6.963, 2.756, 8.491], [8.37, 3.201, 9.226], [9.317, 3.672, 13.381], [1.742, 6.793, 5.56], [4.37, 8.72, 10.557], [8.683, 5.002, 6.938], [8.919, 0.464, 11.206], [8.309, 5.284, 11.262], [1.81, 2.982, 12.715], [5.403, 3.307, 6.533], [3.148, 7.397, 7.737], [1.824, 9.548, 8.061], [3.17, 6.574, 6.332], [3.683, 3.306, 8.511], [4.172, 9.455, 9.128], [5.524, 9.708, 11.143], [6.588, 1.228, 12.222], [5.892, 6.06, 15.092], [3.797, 3.128, 10.2], [4.785, 7.164, 10.346], [0.199, 6.823, 6.082], [8.494, 9.266, 6.654], [4.538, 7.1, 5.604], [6.724, 8.22, 5.083], [4.632, 1.769, 10.536], [2.765, 3.713, 13.796], [7.877, 6.436, 6.717], [0.592, 8.653, 8.648], [9.555, 6.293, 11.069], [10.077, 9.801, 9.132], [9.032, 0.412, 9.598], [0.346, 7.325, 11.274], [7.598, 9.04, 14.582], [7.638, 0.006, 8.892], [4.46, 6.757, 15.338], [3.573, 5.518, 16.009], [3.407, 5.007, 6.584], [8.854, 4.558, 8.512], [1.623, 6.642, 12.052], [5.357, 8.448, 6.021], [4.366, 8.098, 16.298], [4.016, 9.436, 6.363], [2.427, 2.995, 11.162], [8.147, 7.855, 5.872], [7.968, 3.675, 6.253], [6.979, 1.038, 6.545], [7.304, 10.127, 7.366], [5.142, 0.696, 11.674], [5.403, 5.719, 10.024], [8.365, 10.243, 13.722], [4.506, 4.257, 7.5], [0.11, 7.644, 7.484], [5.345, 5.358, 8.413], [6.21, 8.743, 13.884], [3.329, 9.028, 7.812], [9.567, 7.525, 5.104], [6.842, 2.643, 6.881], [8.379, 3.708, 10.76], [0.322, 3.771, 12.784], [3.038, 8.887, 11.409], [8.106, 0.826, 12.544], [4.598, 4.468, 10.716], [9.127, 3.855, 14.965], [6.92, 5.816, 10.639], [2.204, 7.192, 13.47], [10.508, 8.728, 11.954], [1.404, 1.501, 13.33], [10.344, 3.78, 23.577], [3.272, 9.389, 17.585], [1.264, 6.36, 14.486], [10.342, 10.471, 22.051], [5.093, 9.353, 21.764], [5.102, 10.381, 17.958], [5.047, 6.773, 19.528], [5.092, 6.631, 21.565], [5.093, 4.101, 21.755], [6.841, 3.782, 23.574], [3.192, 2.758, 19.459], [8.592, 9.356, 21.759], [5.071, 1.414, 19.429], [6.842, 5.22, 22.045], [10.345, 6.587, 23.517], [10.34, 1.338, 23.528], [6.874, 5.52, 19.98], [1.592, 9.351, 21.76], [5.193, 2.829, 17.975], [3.33, 5.5, 19.93], [1.592, 7.879, 23.148], [3.363, 0.242, 19.943], [3.522, 4.188, 18.073], [8.593, 4.106, 21.762], [3.082, 3.073, 16.423], [1.424, 8.152, 17.536], [5.155, 5.44, 18.066], [7.054, 9.614, 18.027], [5.1, 1.38, 21.567], [8.592, 6.633, 21.562], [3.34, 9.027, 23.579], [8.496, 3.036, 17.881], [3.427, 7.924, 19.124], [10.318, 0.249, 19.915], [6.769, 4.128, 18.349], [1.592, 2.632, 23.153], [8.594, 6.914, 19.384], [5.092, 7.88, 23.151], [10.217, 5.512, 19.73], [10.497, 10.003, 16.129], [10.345, 5.218, 22.045], [3.343, 6.584, 23.52], [1.597, 6.628, 21.562], [10.341, 9.028, 23.576], [3.342, 10.465, 22.05], [10.367, 9.582, 18.167], [6.842, 6.588, 23.52], [6.843, 9.029, 23.577], [8.594, 1.386, 21.568], [1.616, 1.562, 19.559], [1.594, 4.099, 21.758], [8.238, 5.605, 17.85], [3.344, 3.778, 23.576], [3.344, 5.217, 22.046], [8.592, 7.883, 23.147], [5.094, 2.634, 23.15], [3.345, 1.336, 23.52], [8.667, 1.728, 19.497], [1.589, 1.379, 21.57], [6.635, 7.974, 19.174], [6.886, 0.195, 19.842], [6.843, 10.471, 22.052], [10.131, 4.36, 17.904], [8.62, 0.469, 17.906], [6.809, 3.935, 16.222], [8.593, 2.633, 23.154], [8.343, 4.919, 12.88], [5.927, 1.769, 15.032], [6.847, 1.338, 23.528], [1.647, 0.325, 17.974], [0.465, 2.991, 16.624], [1.598, 6.789, 19.285], [8.716, 2.159, 13.269], [3.144, 10.443, 15.893], [4.076, 0.587, 12.882], [6.872, 2.706, 19.818], [7.91, 2.059, 15.811], [10.237, 5.805, 16.414], [1.414, 1.186, 15.778], [7.124, 9.858, 15.973], [1.667, 5.126, 17.996], [8.008, 5.684, 15.556], [1.6, 4.618, 15.568], [4.826, 3.65, 15.13], [0.001, 2.785, 19.422], [10.455, 8.001, 19.61], [8.592, 7.792, 14.917], [1.777, 8.7, 14.01], [4.983, 10.313, 14.761], [0.206, 7.87, 15.569], [8.725, 8.355, 17.864], [1.662, 10.02, 12.4]]}, "notes_on_the_results": {"known_limit": "Where our DFT code holds a lanthanide's 4f shell in the core, it uses pslibrary's PAW files with an added f projector. That projector was set by agreement with VASP, so a repeat in VASP isn't wholly independent. "}, "run_times": ["melt and quench of 2 cells with the learned potential PET-MAD, 64 runs (164 atoms): 3,044 to 5,144 s each on 4 vCPUs (AMD EPYC).", "r²SCAN relaxation in our DFT code, 128 runs (164 atoms): 127 to 1,263 s each on 16 vCPUs (AMD EPYC, Intel Xeon).", "HSE06 single point in our DFT code, 4 runs (164 atoms): 567 to 900 s each on 16 vCPUs (AMD EPYC)."]}